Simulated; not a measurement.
{"formula": "Fe3W(PO4)6", "space_group": "R3", "property": "Bader charges", "method": {"name": "r²SCAN+U (U = 2.5 eV on Fe and 3 eV on W), with Bader's analysis of the density", "program": "our DFT code", "known_error": "In our tests on over 100 crystals, our DFT code's and VASP's mean charges of an element differed by 0.01 e in the median, and by about 0.3 e at most, in perchlorates, where our DFT code's match a calculation with all the electrons."}, "notes": ["Sites are numbered by element in the order of the structure's list, and are given only where an element's atoms differ by 0.05 e or more.", "A Bader charge is not an oxidation state: in a salt it's usually smaller, and in an alloy it also counts how the atoms share the space.", "Our own script averages the atoms' charges, and gives any maximum of the density on a bond between two like atoms of a non-metal or metalloid to those atoms.", "Electrons between the atoms, as in an electride, count as an atom's unless the density has a maximum there.", "The values leave out spin–orbit coupling.", "The remaining notes are on the crystal's structure and ground state.", "r²SCAN+U can choose the wrong magnetic order, or give one to a crystal that really has none."], "caution": "The crystal's structure or ground state is in some doubt; see the notes after the results.", "structure": {"cell": {"a": 8.485, "c": 21.909}, "sites": [["Fe", "3a", 0, 0, 0], ["Fe", "3a", 0, 0, 0.2186], ["Fe", "3a", 0, 0, 0.5057], ["W", "3a", 0, 0, 0.7196], ["P", "9b", 0.0031, 0.2845, 0.1115], ["P", "9b", -0.0013, 0.7152, 0.6084], ["O", "9b", -0.0077, 0.1788, 0.7686], ["O", "9b", 0.0681, 0.8525, 0.5562], ["O", "9b", 0.0058, 0.1916, 0.0529], ["O", "9b", 0.0862, 0.8605, 0.2674], ["O", "9b", 0.1864, 0.4537, 0.1202], ["O", "9b", 0.1513, 0.6656, 0.335], ["O", "9b", 0.1793, 0.4507, 0.8317], ["O", "9b", 0.1333, 0.6487, 0.6157]], "relaxed_in": "r²SCAN+U (U = 2.5 eV on Fe and 3 eV on W)", "starting_structure": "a calculated one from the Materials Project"}, "values": {"mean_charges_e": {"Fe": 2.11, "W": 3.35, "P": 3.9, "O": -1.38}, "charges_of_unlike_sites_e": {"O1": -1.35, "O2": -1.38, "O3": -1.37, "O4": -1.41, "O5": -1.39, "O6": -1.38, "O7": -1.39, "O8": -1.35}, "mean_basin_volumes_Å3": {"Fe": 7.2, "W": 8.4, "P": 2.8, "O": 16.1}}, "ground_state": {"method": "r²SCAN+U", "program": "our DFT code", "energy_above_hull_meV_per_atom": 83, "magnetic_order": "ferrimagnetic"}, "notes_on_the_results": {"notes": ["The basins leave out 5% of the cell, where the density is under 0.001 electrons per bohr³.", "The remaining notes are on the crystal's structure and ground state.", "The Fe ions lie on a symmetry axis and, by a rough count from the net moment, may have their d level partly filled, and no run started from a Jahn–Teller distortion that alternates from ion to ion. So r²SCAN+U could have missed a gap that needs such a distortion, or an order of the orbitals or charges.", "The ground state's Fermi level lies about 0.4 eV below a gap of about 2.2 eV, with 3 holes between them for every 34 atoms.", "The crystal comes out as a metal with its U, which suits insulators: a U favours moments, and an order of charges or orbitals that would open a gap can be missed."]}, "run_times": {"this_property": ["Our DFT code, r²SCAN+U single point with Bader charges (34 atoms, 6×6×6 k-mesh, spin-polarised): 2.3 min on 16 vCPUs (AMD EPYC)."]}}